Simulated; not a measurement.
{"formula": "CsTiPo2", "space_group": "C2/c", "property": "refractive index and optical absorption", "method": {"name": "r²SCAN+rVV10 by independent particles, moved to HSE06's gap, without excitons, local fields, phonons or spin–orbit coupling", "program": "dft", "known_error": "We have no test on magnets, and in our tests on 54 other crystals with direct gaps over 1.2 eV, it missed the refractive index measured below the gap by 3% on average."}, "notes": ["In a magnet one shift for all transitions is crude, and those within an ion's own shell, which colour many such crystals, are missing. If p, d or f levels of Po form a band edge, spin–orbit coupling mixes them, which can brighten a weak or forbidden transition, though not one that parity forbids, and can shrink the spread between polarisations.", "HSE06 can hold up moments and open a false gap in a compound that is really a metal, as many with one d electron or a mixed valence are.", "The onsets share the error of HSE06's gap. In our tests on 44 magnetic insulators of 3d metals, HSE06 missed the measured gap, mostly an edge of absorption, by 0.7 eV on average, and was usually too wide.", "The remaining notes are on the crystal's structure and ground state.", "Nearly all the compounds of Po from which the hull is built are copies of like elements' compounds, so a missing competing phase is likelier than usual.", "Without a U, the gap in r²SCAN+rVV10 of a compound with moments on an open d shell can be several times too narrow.", "r²SCAN+rVV10 can choose the wrong magnetic order, or give one to a crystal that really has none."], "caution": "Some of these results are doubtful; see the notes after them.", "structure": {"cell": {"a": 8.25, "b": 13.742, "c": 6.581, "beta": 113.69}, "sites": [["Cs", "4e", 0, 0.1422, 0.25], ["Ti", "4e", 0, 0.5014, 0.25], ["Po", "8f", 0.2062, 0.3858, 0.1062]], "relaxed_in": "r²SCAN+rVV10", "starting_structure": "a guess, made by putting other elements into another crystal's structure, with its cell estimated from like compounds, by learned potentials and a fit to DFT's volumes"}, "values": {"refractive_index_at_long_wavelengths": 2.48, "electronic_permittivity": 6.16, "refractive_index_at_589_nm": 2.9, "refractive_index_at_589_nm_by_polarisation": {"at 7° from b": 2.6, "nearly perpendicular to the bc plane": 2.67, "along c": 3.43}, "birefringence_at_long_wavelengths": 0.386, "birefringence_at_589_nm": 0.832, "abbe_number": null, "onset_of_direct_absorption_at_1_per_μm_eV": 1.93, "onset_above_band_gap_eV": 0.15, "onset_of_direct_absorption_at_10_per_μm_eV": 2.53, "direct_absorption_at_589_nm_per_μm": 6.8, "efficiency_of_an_ideal_solar_cell_0.5_μm_thick_by_direct_absorption_percent": 22.3}, "ground_state": {"method": "r²SCAN+rVV10", "program": "dft", "energy_above_hull_meV_per_atom": 0, "magnetic_order": "antiferromagnetic"}, "notes_on_the_results": {"notes": ["Every transition is moved up by 0.76 eV, which makes the least direct gap 1.79 eV, as in HSE06. That is also its band gap.", "The transition across r²SCAN+rVV10's least direct gap is forbidden or nearly so: its Kane energy 2|p|²/m is under 0.01 eV. The first transition at that point whose mean Kane energy is 1 eV or more lies 1.01 eV higher.", "Some polarisation reaches 1 per μm at 1.92 eV, and at 2.38 eV all of them do, a spread of 0.47 eV. The first polarisation lies at 3° from c and the last at 10° from b, 88° apart.", "Up to 9 eV, the mean ε₂, smoothed by 0.1 eV, has peaks of 1.7 at 2.1 eV, 6.0 at 2.6 eV, 6.7 at 4.3 eV and 6.5 at 6.5 eV.", "Light of 589 nm lies above the direct gap, so the index there is the real part of a complex one, which we haven't tested and which can change fast with the wavelength. The mean index rises by 0.6700 from 656 to 486 nm, for an Abbe number of 2.8, which doesn't count, since the crystal absorbs at or near those wavelengths.", "The mean indices, the absorption, its onsets and the efficiency are from n and k averaged over the three principal polarisations, whose permittivities are the eigenvalues of the complex tensor. The electronic permittivity is the mean of those eigenvalues in the static limit, and so needn't be the mean index squared. At 589 nm the three polarisations have indices of 2.60, 2.67 and 3.43, and coefficients 4πk/λ of 0.68, 0.30 and 20 per μm. The onsets that are given for single polarisations are for linear ones, which needn't be these. Where the polarisations differ much, a real film or powder can be far from their mean, depending on its grains' size and orientation.", "Sunlight (AM1.5G) offers 20.0 mA/cm² above the band gap of 1.79 eV, of which a film 500 nm thick on a mirror, with no reflection at its front, absorbs 16.3. With only the radiative loss of a perfect absorber with that gap, a film's efficiency would be 22.3%.", "The remaining notes are on the crystal's structure and ground state.", "The ground state's band edges weren't searched for again with spin–orbit coupling, so its gap with that may be too wide."]}, "run_times": {"this_property": ["HSE06 single point with band energies (16 atoms, 12 k-points, bands at 9 k-points, spin-polarised): 2.6 min on 32 vCPUs (Intel Xeon).", "r²SCAN+rVV10 single point with independent-particle optics, 2 runs (16 atoms, 64 k-points, spin-polarised): 2.3 min (1 k-point for the optics, 50 empty bands) and 71 min (133 empty bands, k·p interpolation between the k-points) on 16 vCPUs (Intel Xeon).", "Together these used 21 vCPU-hours."]}}